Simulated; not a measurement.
{"formula": "Sc8C4N", "space_group": "R-3m", "property": "Bader charges", "method": {"name": "r²SCAN, with Bader's analysis of the density", "program": "our DFT code", "known_error": "In our tests on over 100 crystals, our DFT code's and VASP's mean charges of an element differed by 0.01 e in the median, and by about 0.3 e at most, in perchlorates, where our DFT code's match a calculation with all the electrons."}, "notes": ["Sites are numbered by element in the order of the structure's list, and are given only where an element's atoms differ by 0.05 e or more.", "A Bader charge is not an oxidation state: in a salt it's usually smaller, and in an alloy it also counts how the atoms share the space.", "Our own script averages the atoms' charges, and gives any maximum of the density on a bond between two like atoms of a non-metal or metalloid to those atoms.", "Electrons between the atoms, as in an electride, count as an atom's unless the density has a maximum there.", "The remaining notes are on the crystal's structure and ground state.", "r²SCAN can give a metal moments that are too large, or that the real one lacks, and can choose the wrong order."], "structure": {"cell": {"a": 6.624, "c": 16.251}, "sites": [["Sc", "6c", 0, 0, 0.2607], ["Sc", "18h", 0.1608, 0.8392, 0.589], ["C", "3a", 0, 0, 0], ["C", "9e", 0.5, 0, 0], ["N", "3b", 0, 0, 0.5]], "relaxed_in": "r²SCAN", "starting_structure": "a calculated one from the Alexandria database"}, "values": {"mean_charges_e": {"Sc": 1.49, "C": -2.25, "N": -2.0}, "charges_of_unlike_sites_e": {"Sc1": 1.2, "Sc2": 1.59, "C1": -2.31, "C2": -2.23}, "mean_basin_volumes_Å3": {"Sc": 13.1, "C": 18.2, "N": 17.4}, "electrons_outside_the_atoms_per_formula_unit": 0.96}, "ground_state": {"method": "r²SCAN", "program": "our DFT code", "energy_above_hull_meV_per_atom": 36, "magnetic_order": "ferromagnetic"}, "notes_on_the_results": {"notes": ["The density has maxima away from the nuclei, whose 0.96 electrons per formula unit belong to no atom.", "The basins leave out 6% of the cell, where the density is under 0.001 electrons per bohr³ or belongs to no atom."]}, "run_times": {"this_property": ["Our DFT code, r²SCAN single point with Bader charges (13 atoms, 432 k-points, spin-polarised): 19 s on 16 vCPUs (AMD EPYC)."]}}